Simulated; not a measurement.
{"formula": "Li2SrMnBr6", "space_group": "R3", "property": "magnetocrystalline anisotropy and orbital moments", "method": {"name": "r²SCAN with spin–orbit coupling, in the projected form, by second variation", "program": "dft", "known_error": "On insulators with first-row d³ or high-spin d⁵ ions in our tests, it missed the measured anisotropy by up to 0.35 meV per magnetic atom. On eight of those in the DFT code, second variation missed by up to 0.13 meV, which was half of that crystal's measured value, and gave the wrong sign for one with a tiny anisotropy. r²SCAN has no unique form for spins that can tilt. On 60 random magnets with small cells, in the DFT code but with older PAW data and coarser k-meshes, the spin–orbit part in its multicollinear form, which we trust less, differed from the projected form's by a median of 21%, and had the other sign for 6. In the projected form, second variation came within 10% of self-consistent runs for 56 of the 58 of those that had both."}, "notes": ["These values belong to the calculated collinear order, which may well not be the real one, and another order would have others.", "The anisotropy is for 0 K, and includes the dipolar energy. We haven't tested the orbital moments against measurements.", "The remaining notes are on the crystal's structure and ground state.", "In our tests on five chlorides and bromides, the gap in r²SCAN with a U was up to 1.5 eV too narrow.", "r²SCAN+U+rVV10 can choose the wrong magnetic order, or give one to a crystal that really has none."], "caution": "Some of these results are doubtful; see the notes after them.", "values": {"anisotropy_constant_MJ_per_m3": 0.0002, "anisotropy_energy_meV_per_magnetic_atom": 0.0004, "easy_axis": "c", "direction_is_clear_of_the_known_error": false, "spin_magnetisation_T": 0.22, "orbital_moments_μB": {"spins along c": {"Mn": 0.012}, "spins along a": {"Mn": 0.012}}}, "structure": {"cell": {"a": 6.971, "c": 19.148}, "sites": [["Li", "3a", 0, 0, 0], ["Li", "3a", 0, 0, 0.494], ["Sr", "3a", 0, 0, 0.1951], ["Mn", "3a", 0, 0, 0.6873], ["Br", "9b", 0.0011, 0.3372, 0.756], ["Br", "9b", 0.0136, 0.6226, 0.2628]], "relaxed_in": "r²SCAN+U+rVV10 (U = 1.7 eV on Mn)", "starting_structure": "a calculated one from the Alexandria database"}, "ground_state": {"method": "r²SCAN+U+rVV10", "program": "dft", "energy_above_hull_meV_per_atom": 50, "magnetic_order": "ferromagnetic", "kind_of_order_is_decided_in_this_method": false}, "notes_on_the_results": {"notes": ["Spin–orbit coupling is added to the collinear state by second variation. In r²SCAN the spin moments within atomic spheres are Mn 4.53 μB. This calculation leaves out the U, so its moments and gap differ from the ground state's. Without spin–orbit coupling, and on a rough k-mesh, the gap is about 3.6 eV.", "The easy axis comes out as c. Spins at right angles to it, along a, cost 0.0004 meV per magnetic atom more, so K = 0.0002 MJ/m³. K is less than semilocal functionals usually miss by in an insulator, so which direction is easier isn't settled.", "In meV per magnetic atom, the energy along a less that along c is made of +0.0026 from spin–orbit coupling in second variation and −0.0022 from the dipolar fields between the atoms (without a sample's shape). Half the change in each element's spin–orbit energy is Li +0.0000, Sr −0.0008, Mn +0.0016, Br +0.0016. That splits what two elements cause together equally between them, and would add up to the first part if second order were exact.", "Orbital moments are means over a site's atoms, projected on orthogonalised (Löwdin) atomic orbitals, in second variation, and positive where parallel to the atom's spin.", "The anisotropy field 2|K|/M would be 0.0028 T and the hardness 0.08, but no field, magnetic hardness or energy product is given as a value, since K's sign isn't settled.", "The dipolar part is summed over the spin density of the run without spin–orbit coupling. It leaves out each atom's field on itself, taking an atom to be all the points that lie nearest to it. With touching spheres as the atoms, it would be −0.0019 meV per magnetic atom, in place of −0.0022.", "In its projected form, r²SCAN sees the spin density only along the direction that is being tested, so a tilt of the spins away from that direction has no exchange field.", "The finest k-mesh has 400 points, with a smearing of 0.05 eV. The directions are compared by their free energies at that smearing. The PAW data and the cutoff, of 528 eV, are the defaults of the DFT code.", "The remaining notes are on the crystal's structure and ground state.", "The magnetic order is undecided, since the lowest states are too close to rank with confidence.", "The gap depends on the order: in r²SCAN+U+rVV10 and on the same k-points, another state, with opposed spins and no net moment, has a gap that is 0.05 eV wider."]}, "run_times": {"this_property": ["r²SCAN single point (10 atoms, 50 k-points, spin-polarised): 24 s on 4 vCPUs (Intel Xeon).", "NumPy and SciPy, dipolar sum over the spin density: 11 s on 4 vCPUs (Intel Xeon).", "r²SCAN single point with force-theorem magnetic anisotropy, continued from the converged state, 2 runs (10 atoms, 50 k-points, spin-polarised): 66 s and 2.6 min (400-point k-mesh for the non-self-consistent bands) on 4 vCPUs (Intel Xeon).", "Together these used 17 vCPU-minutes."]}}